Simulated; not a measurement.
{"formula": "Pt2Cu5", "space_group": "C2/c", "property": "optical response and colour of a metal", "method": {"name": "r²SCAN", "program": "dft", "known_error": "In our tests on 21 metals, its reflectance near 633 nm missed the measured one by 4 percentage points in the median, but by 19 to 28 in copper, TiN and AuAl₂, and in an earlier test by 38 in VN."}, "notes": ["The spectrum is that of independent particles, without local fields or spin–orbit coupling. The free electrons' damping isn't calculated, but taken as 0.1 eV. The transitions between bands are smeared by 0.1 eV, and their lifetimes, which would smooth peaks and dips, are left out.", "A reflectance is a flat surface's at normal incidence, and the colour is that of its mirror reflection in daylight. They and ε are means over polarisations. The film is free-standing and has that mean ε, and the sunlight is AM1.5G. The sphere is far smaller than the wavelength, and a value for a range is a mean over photon energy.", "r²SCAN puts the filled d bands of Cu too high, so any transitions from them begin too low, in a true metal by some tenths of an eV.", "The lowest plasmon is taken as the first energy at which ε₁ rises through zero with an ε₂ under 2, or under 5 if that zero is sharp."], "structure": {"cell": {"a": 11.684, "b": 4.47, "c": 6.821, "beta": 92.86}, "sites": [["Pt", "8f", 0.0766, 0.1786, 0.1048], ["Cu", "4e", 0, 0.6744, 0.25], ["Cu", "8f", 0.1478, 0.3282, 0.463], ["Cu", "8f", 0.2145, 0.169, 0.8165]], "relaxed_in": "r²SCAN", "starting_structure": "a calculated one from the Alexandria database"}, "values": {"unscreened_plasma_energy_of_free_electrons_eV": 5.17, "least_unscreened_plasma_energy_over_polarisations_eV": 4.46, "polarisation_of_plasmon_and_onset": "in the direction in which the crystal conducts best", "lowest_plasmon_eV": null, "interband_onset_eV": null, "reflectance_percent": {"450 nm": 57, "550 nm": 63, "633 nm": 67, "650 nm": 67}, "permittivity_at_633_nm": {"ε1": -11, "ε2": 19}, "interband_ε2": {"0.5 eV": 70, "0.75 eV": 42, "1 eV": 42, "1.25 eV": 35, "1.5 eV": 28, "2 eV": 18, "3 eV": 11, "5 eV": 5.1}, "plasmonic_quality_−ε1/ε2_at_633_nm": 0.59, "colour_CIELAB": {"L*": 84, "a*": 1, "b*": 5, "C*": 5}, "sunlight_absorbed_by_an_opaque_piece_percent": 32, "daylight_through_a_10_nm_film_percent": 25, "width_of_hyperbolic_range_eV": 0.0, "absorption_of_a_small_sphere_in_water_um2_per_um3": {"400 to 700 nm": 18, "700 to 1350 nm": 4.0}, "mean_interband_ε2_from_800_to_2500_nm": 40}, "ground_state": {"method": "r²SCAN", "program": "dft", "energy_above_hull_meV_per_atom": 45, "magnetic_order": "none"}, "notes_on_the_results": {"notes": ["The free electrons' plasma energy is 5.17 eV (5.9 along b, 5.1 at 3° from c and 4.5 nearly perpendicular to the bc plane). The plasmon is given for light polarised in the direction in which the crystal conducts best. That polarisation's ε₁ first rises through zero at 7.61 eV, but with an ε₂ of 3.2 that is too damped to count as a plasmon. With such a loss a zero counts only if its width is under a fifth of its energy, and this one's width is more than that energy. That polarisation has no plasmon up to 24 eV.", "For light polarised in the direction in which the crystal conducts best, the ε₂ of the transitions between bands is already over 1 at 0.3 eV, the lowest energy that is looked at, so no onset is given.", "The absorption of a small sphere of it in water has no strong, clear peak between 0.5 and 5 eV, but rises to 80 μm² per μm³ by 5 eV. The sphere's plasmon needs ε₁ near −3.5 and a small ε₂.", "From 5.21 eV to 5.72 eV, ε₁ is negative for one polarisation and positive for another, and that is the widest of several such stretches. But to count as hyperbolic it has to be larger in size than ε₂ in both, and no such range is 0.05 eV wide. Within that stretch it comes nearest at 5.29 eV, where ε is −0.34 + 5.2i along b and 0.34 + 4.9i along c.", "The remaining notes are on the crystal's structure and ground state.", "Another structure of this formula, one from Alexandria in space group C2/m, lies 9 meV per atom below the crystal."]}, "run_times": {"this_property": ["r²SCAN single point with independent-particle optics (14 atoms, 384 k-points, 210 bands, k·p interpolation between the k-points): 2.9 min on 16 vCPUs (Intel Xeon)."]}}